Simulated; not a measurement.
{"formula": "Na6TlBr8", "space_group": "Fm-3m", "property": "relaxed structure and formation energy", "method": {"name": "r²SCAN+rVV10", "program": "our DFT code"}, "notes": ["A learned potential took the relaxation's first steps, and DFT finished it. No distortion of lower symmetry was looked for, except any that an order of spins or orbitals brings, so the crystal may be unstable against one.", "The values with spin–orbit coupling rest on a further run, with no atom moved and the spins started along c. All the others leave it out. In our tests on six compounds, our DFT code and VASP differed by 0.01 eV per atom on average in the coupling's effect on the formation energy.", "The hull is built from a list of measured and predicted phases of these elements, in the same method. Most of those were relaxed by a learned potential and then loosely by DFT, which in a few left the potential's cell as it was.", "Without spin–orbit coupling, which lowers free atoms of Tl, Pb, Bi and Po, the cohesive energy is too high.", "A label such as Br1 counts that element's sites, in the structure's order.", "The formation energy is relative to bcc Na, hcp Tl and solid Br₂.", "Our list of phases has no other structure of this formula, so none was compared.", "Without a U, r²SCAN+rVV10 can turn an insulating oxide or halide with moments into a metal.", "r²SCAN+rVV10 can give a metal moments that are too large, or that the real one lacks, and can choose the wrong order."], "caution": "Some of these results are doubtful; see the notes after them.", "structure": {"cell": {"a": 11.81}, "sites": [["Na", "24d", 0, 0.25, 0.25], ["Tl", "4a", 0, 0, 0], ["Br", "8c", 0.25, 0.25, 0.25], ["Br", "24e", 0.2522, 0, 0]], "relaxed_in": "r²SCAN+rVV10", "before_relaxation": {"source": "a calculated one from the Alexandria database", "space_group": "Fm-3m", "cell": {"a": 12.112}, "sites": [["Na", "24d", 0, 0.25, 0.25], ["Tl", "4a", 0, 0, 0], ["Br", "8c", 0.25, 0.25, 0.25], ["Br", "24e", 0.2493, 0, 0]]}}, "values": {"formation_energy_eV_per_atom": -1.551, "energy_above_hull_meV_per_atom": 32, "cohesive_energy_eV_per_atom": 2.95, "band_gap_eV": 0.0, "states_at_fermi_level_per_eV_per_atom": 0.11, "unenhanced_sommerfeld_coefficient_mJ_per_K2_per_mol_of_atoms": 0.26, "density_g_per_cm3": 3.96, "volume_Å3_per_atom": 27.45, "magnetic_order": "antiferromagnetic", "kind_of_order_is_decided_in_this_method": true, "net_moment_μB_per_formula_unit": 0.0, "formation_energy_with_spin_orbit_eV_per_atom": -1.541, "band_gap_with_spin_orbit_eV": 0.0, "states_at_fermi_level_with_spin_orbit_per_eV_per_atom": 0.11, "dimensions_of_bonding": 3, "is_polar": false, "nearest_neighbours_Å": {"Na–Br": 2.95, "Tl–Br": 2.98}, "neighbours": {"Na": "6 Br at 2.95 Å [NaBr₆ octahedron]", "Tl": "6 Br at 2.98 Å [TlBr₆ octahedron]", "Br1": "6 Na at 2.95 Å", "Br2": "4 Na at 2.95 Å and 1 Tl at 2.98 Å"}, "lowest_mixture_of_other_formulas": [{"formula": "NaBr", "space_group": "Fm-3m", "share_of_atoms": 0.8, "formation_energy_eV_per_atom": -1.8, "structure_is_from": "the Materials Project"}, {"formula": "Tl2Br3", "space_group": "C2/c", "share_of_atoms": 0.111, "formation_energy_eV_per_atom": -0.826, "structure_is_from": "the Materials Project"}, {"formula": "TlBr3", "space_group": "C2/m", "share_of_atoms": 0.089, "formation_energy_eV_per_atom": -0.577, "structure_is_by_analogy": true}], "energy_above_that_mixture_meV_per_atom": 32}, "notes_on_the_results": {"notes": ["The states at the Fermi level are averaged over about 0.1 eV. Its bands overlap so little that this average may be what gives it most of them, so they and the Sommerfeld coefficient are only rough.", "Through its 6 Br, Na shares edges with 8 Na and 2 Tl, and corners with 6 Na (Na–Br–Na 179 to 180°). Through its 6 Br, Tl shares edges with 12 Na.", "The relaxed crystal is itself among the listed phases, one from Alexandria.", "Any gap is under 0.05 eV, as the valence and conduction bands touch or nearly do.", "With spin–orbit coupling it has no gap, as the valence and conduction bands overlap by at least 0.03 eV. Without it there is none, as they overlap by at least 0.02 eV. The two overlaps come from different k-points, so a change in them needn't all be the coupling's.", "By the formula's charges, its Tl has a partly filled s shell, so in the real crystal those ions may split into two valences, and have no moments. In our tests the lowest forms of BaBiO₃, SrBiO₃ and BiO₂ had two Bi sites and no moments."], "on_the_method": {"known_error": "On compounds with a large volume per atom in our tests, it missed measured formation enthalpies by 0.06 eV per atom and volumes by 1.7% on average. Its competing phases and elements may have used any of our builds. Put on one zero, their energies agreed within 0.13 meV per atom in nine of ten, but about one magnetic run in fifty ended in another state."}}, "run_times": {"relaxation_and_ground_state": ["The learned potential PET-MAD, first guess at the structure, which DFT may not use (15 atoms): 13 s on 4 vCPUs (AMD EPYC).", "Our DFT code, r²SCAN+rVV10 single point, 3 runs (15 atoms): from 4 s (4×4×4 k-mesh, light settings) to 20 s (3×3×3 k-mesh, spin-polarised) on 4 vCPUs, summing to 30 s.", "Our DFT code, r²SCAN+rVV10 single point, 4 runs (spin-polarised): from 7 s (30 atoms, 32 k-points, light settings) to 14 s (15 atoms, 6×6×6 k-mesh) on 16 vCPUs, summing to 41 s.", "Our DFT code, r²SCAN+rVV10 relaxation (15 atoms, 5×5×5 k-mesh, spin-polarised, 5 steps): 9 s on 16 vCPUs (AMD EPYC).", "Our DFT code, r²SCAN+rVV10 single point with band energies, 2 runs (30 atoms, 108 k-points, spin-polarised): 28 s (bands at 40 k-points) and 28 s (bands at 6 k-points) on 16 vCPUs.", "Our DFT code, r²SCAN+rVV10 single point with density of states (30 atoms, 32 k-points, 256-point k-mesh for the density of states, spin-polarised): 25 s on 16 vCPUs (AMD EPYC).", "Our DFT code, r²SCAN+rVV10+SOC single point with density of states (30 atoms, 32 k-points, 256-point k-mesh for the density of states): 56 s on 16 vCPUs (AMD EPYC).", "Our DFT code, r²SCAN+rVV10+SOC single point with band energies (30 atoms, 32 k-points, bands at 8 k-points): 51 s on 16 vCPUs (Intel Xeon).", "Together these used 66 vCPU-minutes."]}}